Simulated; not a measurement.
{"material": "amorphous La₀.₇Si₀.₃O₁.₆₅ on Si", "family": "amorphous insulators on silicon, germanium and other cubic channels", "design": {"channel": "Si", "host": "La", "guest": "Si", "share": 0.3, "nitrogen": 0}, "what": "one cell of amorphous La₀.₇Si₀.₃O₁.₆₅", "formula": "La26O61Si11", "method": "Quenched from the melt with the learned potential PET-MAD, which also gave the vibrations, and relaxed with its cell in r²SCAN (our DFT code). The gap with vibrations is from one snapshot, so its difference from the gap at rest is noisy. A gap is at Γ. It passes over one filled level for every 20 anions, and up to as many empty ones that are spread over fewer than ten atoms. The optical permittivity is from r²SCAN in VASP.", "check_against_measurements": {"summary": "This method failed its check, against internal photoemission from one group on 12 channels and photoemission from seven groups on silicon. Between channels, a change in the insulator's conduction edge over the channel's valence edge was 0.68 eV off (root mean square), where 0.5 was allowed and predicting no change gives 0.70. A change of insulator was 0.69 eV off for electrons, against 0.64, and 0.87 for holes, against 0.92. Without silica, both were about twice as far off as predicting no change. Against internal photoemission, the conduction edges of insulators other than silica lay 0.5 eV too low on silicon, on average, and 0.5 eV too high on germanium. Barriers for holes were 0.7 eV too high on average, and Al₂O₃'s and HfO₂'s on silicon 0.9 to 2.3 eV too high. Nine of the alloy channels weren't compared, SiGe among them. The channel's gap, which the barrier for electrons subtracts, is unchecked, as are the density, the permittivity and the bonds.", "properties": {}}, "caveats": ["By our own rule, a cell is partly crystallised if its cations' strongest Bragg peak is over half a perfect crystal's. Glassy ones have 0.15 to 0.4 of it, and some lie between.", "The hybrid's gaps of these glasses can miss those of real films by about 2 eV either way. Silica's is 9.9 eV against a measured 8.9 (Afanas'ev and Stesmans, 2000)."], "quench_ps": 13.8, "partly_crystallised": false, "density_g_cm3": 5.311, "optical_permittivity_zz": 3.603, "gap_ev": {"r2scan": 4.214, "hse06": 5.265, "dielectric_dependent_pbe0": 6.249, "dielectric_dependent_pbe0_with_vibrations": 6.065}, "cations": {"La": {"anions_around": 6.731, "median_bond_angstrom": 2.492}, "Si": {"anions_around": 4.0, "median_bond_angstrom": 1.631}}, "largest_force_left_ev_angstrom": 0.047, "structure_from_learned_potential": {"lattice_angstrom": [[11.505, 0.0, 0.0], [0.0, 11.505, 0.0], [0.0, 0.0, 11.505]], "sites_fractional": [["O", 0.3587, 0.5581, 0.3933], ["O", 0.3672, 0.673, 0.7938], ["O", 0.1806, 0.7214, 0.5878], ["O", 0.451, 0.3538, 0.5389], ["La", 0.0593, 0.5437, 0.5904], ["Si", 0.5491, 0.4277, 0.6105], ["O", 0.1224, 0.6597, 0.9249], ["La", 0.8088, 0.3251, 0.4959], ["La", 0.2573, 0.0036, 0.4463], ["O", 0.7283, 0.6075, 0.7929], ["O", 0.3798, 0.8591, 0.1928], ["La", 0.7284, 0.4894, 0.9773], ["O", 0.5886, 0.7783, 0.8709], ["O", 0.4421, 0.1434, 0.9866], ["O", 0.4417, 0.3535, 0.2432], ["La", 0.4449, 0.7406, 0.0131], ["Si", 0.1185, 0.1814, 0.8249], ["O", 0.0965, 0.9337, 0.5697], ["La", 0.5733, 0.9587, 0.6383], ["Si", 0.7307, 0.7384, 0.2023], ["O", 0.873, 0.0579, 0.8918], ["O", 0.3877, 0.8125, 0.4389], ["La", 0.7403, 0.2441, 0.1922], ["O", 0.2634, 0.0947, 0.6283], ["Si", 0.5315, 0.0727, 0.0685], ["La", 0.2537, 0.3953, 0.3177], ["Si", 0.667, 0.7307, 0.7658], ["O", 0.8992, 0.304, 0.3075], ["La", 0.0622, 0.1993, 0.2327], ["O", 0.5286, 0.9352, 0.0376], ["O", 0.7371, 0.45, 0.1753], ["O", 0.225, 0.8384, 0.9981], ["O", 0.8724, 0.5154, 0.4753], ["La", 0.9202, 0.9886, 0.6903], ["La", 0.544, 0.9118, 0.3112], ["La", 0.6162, 0.2236, 0.8372], ["Si", 0.354, 0.5317, 0.7842], ["O", 0.4703, 0.0294, 0.4712], ["La", 0.9234, 0.689, 0.8539], ["O", 0.4277, 0.1824, 0.7495], ["O", 0.5887, 0.5353, 0.5242], ["Si", 0.7766, 0.0271, 0.4295], ["La", 0.4989, 0.2104, 0.3888], ["La", 0.3889, 0.3371, 0.0442], ["La", 0.9753, 0.8783, 0.2369], ["O", 0.9969, 0.5174, 0.7725], ["O", 0.9561, 0.7433, 0.5471], ["O", 0.2639, 0.507, 0.6776], ["O", 0.3864, 0.9482, 0.7526], ["O", 0.1325, 0.3955, 0.4812], ["O", 0.4855, 0.0904, 0.2014], ["O", 0.7846, 0.1014, 0.5513], ["O", 0.3193, 0.4781, 0.9082], ["O", 0.9039, 0.0113, 0.3719], ["O", 0.0434, 0.2047, 0.9453], ["La", 0.9313, 0.505, 0.2291], ["La", 0.2807, 0.0239, 0.0937], ["O", 0.7456, 0.8772, 0.1814], ["O", 0.1133, 0.8041, 0.3841], ["Si", 0.334, 0.0789, 0.7496], ["O", 0.0245, 0.844, 0.782], ["O", 0.6545, 0.346, 0.6551], ["O", 0.6007, 0.745, 0.6401], ["O", 0.777, 0.8248, 0.76], ["Si", 0.1128, 0.7537, 0.0308], ["O", 0.2243, 0.0817, 0.8503], ["O", 0.6862, 0.0907, 0.3399], ["O", 0.5757, 0.3596, 0.9825], ["O", 0.6875, 0.6804, 0.0818], ["O", 0.0348, 0.1476, 0.72], ["O", 0.9864, 0.8193, 0.028], ["O", 0.1431, 0.0088, 0.2415], ["O", 0.6591, 0.3355, 0.376], ["O", 0.1822, 0.3033, 0.8032], ["O", 0.6626, 0.1135, 0.0416], ["O", 0.714, 0.9019, 0.4671], ["La", 0.4065, 0.6612, 0.5612], ["La", 0.7249, 0.9245, 0.9595], ["O", 0.8509, 0.6975, 0.2688], ["O", 0.2386, 0.2169, 0.1288], ["O", 0.1188, 0.6995, 0.1598], ["O", 0.9239, 0.5322, 0.0201], ["La", 0.5572, 0.5101, 0.2893], ["O", 0.2795, 0.2053, 0.4037], ["La", 0.2839, 0.7125, 0.2808], ["La", 0.7637, 0.6843, 0.4897], ["Si", 0.9051, 0.1684, 0.9713], ["La", 0.2141, 0.8243, 0.7798], ["O", 0.6507, 0.0358, 0.7955], ["O", 0.4214, 0.6018, 0.1492], ["O", 0.6342, 0.7132, 0.3079], ["O", 0.8209, 0.2811, 0.9552], ["La", 0.2645, 0.3003, 0.6071], ["O", 0.9101, 0.1352, 0.1104], ["O", 0.4803, 0.4835, 0.7273], ["Si", 0.0819, 0.8029, 0.5213], ["La", 0.0934, 0.449, 0.9398], ["O", 0.1018, 0.4105, 0.1786]]}, "structure_after_r2scan": {"lattice_angstrom": [[11.647, 0.001, -0.156], [0.001, 11.961, -0.006], [-0.156, -0.006, 10.992]], "sites_fractional": [["O", 0.3596, 0.5846, 0.3846], ["O", 0.363, 0.6579, 0.8032], ["O", 0.1921, 0.7106, 0.5847], ["O", 0.4353, 0.343, 0.5464], ["La", 0.0547, 0.5511, 0.5775], ["Si", 0.5339, 0.4196, 0.614], ["O", 0.128, 0.6497, 0.9362], ["La", 0.7851, 0.3289, 0.4914], ["La", 0.2573, 0.0123, 0.4387], ["O", 0.7217, 0.6099, 0.8059], ["O", 0.3492, 0.9489, 0.2541], ["La", 0.7195, 0.4698, 0.9622], ["O", 0.5876, 0.7964, 0.8355], ["O", 0.4063, 0.0836, 0.0052], ["O", 0.4163, 0.3782, 0.2195], ["La", 0.4685, 0.7336, 0.9925], ["Si", 0.107, 0.1818, 0.8159], ["O", 0.1254, 0.9158, 0.5924], ["La", 0.5401, 0.9342, 0.6344], ["Si", 0.74, 0.746, 0.1895], ["O", 0.8693, 0.0543, 0.8884], ["O", 0.4187, 0.8186, 0.4693], ["La", 0.7252, 0.2329, 0.1801], ["O", 0.2765, 0.1163, 0.6295], ["Si", 0.5242, 0.051, 0.0713], ["La", 0.2429, 0.4623, 0.27], ["Si", 0.6792, 0.7285, 0.7539], ["O", 0.8844, 0.3088, 0.3081], ["La", 0.0716, 0.2254, 0.2512], ["O", 0.5379, 0.9148, 0.0808], ["O", 0.7231, 0.456, 0.1703], ["O", 0.2655, 0.8012, 0.0345], ["O", 0.8618, 0.5248, 0.4665], ["La", 0.9335, 0.9746, 0.682], ["La", 0.5643, 0.9372, 0.3175], ["La", 0.6357, 0.2027, 0.8179], ["Si", 0.344, 0.5215, 0.7899], ["O", 0.4746, 0.0497, 0.4655], ["La", 0.9266, 0.6872, 0.8824], ["O", 0.423, 0.1837, 0.7968], ["O", 0.5706, 0.5167, 0.5177], ["Si", 0.7837, 0.0362, 0.455], ["La", 0.4578, 0.2243, 0.3672], ["La", 0.3844, 0.2904, 0.008], ["La", 0.9657, 0.9046, 0.2528], ["O", 0.9911, 0.5356, 0.7667], ["O", 0.9771, 0.7463, 0.5257], ["O", 0.2534, 0.4991, 0.6778], ["O", 0.3664, 0.9555, 0.7646], ["O", 0.1253, 0.4213, 0.4388], ["O", 0.5306, 0.1155, 0.2021], ["O", 0.7902, 0.1324, 0.5596], ["O", 0.3133, 0.4631, 0.9166], ["O", 0.9119, 0.9812, 0.4453], ["O", 0.0329, 0.2031, 0.9394], ["La", 0.9142, 0.4982, 0.2319], ["La", 0.2353, 0.0199, 0.09], ["O", 0.77, 0.8786, 0.1683], ["O", 0.1397, 0.8234, 0.3764], ["Si", 0.3287, 0.0875, 0.7641], ["O", 0.0298, 0.8442, 0.8083], ["O", 0.6444, 0.349, 0.6624], ["O", 0.6204, 0.7296, 0.6178], ["O", 0.7947, 0.8086, 0.756], ["Si", 0.1505, 0.7218, 0.0601], ["O", 0.2117, 0.091, 0.8545], ["O", 0.7285, 0.0797, 0.3277], ["O", 0.5784, 0.3264, 0.981], ["O", 0.6986, 0.6954, 0.0584], ["O", 0.0305, 0.1401, 0.7032], ["O", 0.0429, 0.8052, 0.0828], ["O", 0.113, 0.0343, 0.2568], ["O", 0.6346, 0.32, 0.3596], ["O", 0.1652, 0.3018, 0.7928], ["O", 0.6423, 0.0941, 0.0104], ["O", 0.7039, 0.9263, 0.4933], ["La", 0.4168, 0.6527, 0.5685], ["La", 0.7229, 0.9243, 0.9469], ["O", 0.8568, 0.6974, 0.2604], ["O", 0.2325, 0.2105, 0.1182], ["O", 0.176, 0.6402, 0.1766], ["O", 0.9088, 0.5242, 0.0116], ["La", 0.5546, 0.5107, 0.2832], ["O", 0.2488, 0.2101, 0.3957], ["La", 0.3222, 0.7545, 0.2806], ["La", 0.7795, 0.7006, 0.4764], ["Si", 0.9019, 0.1617, 0.9729], ["La", 0.2117, 0.8154, 0.784], ["O", 0.6478, 0.0204, 0.7728], ["O", 0.4493, 0.6378, 0.1573], ["O", 0.6458, 0.7321, 0.2996], ["O", 0.8134, 0.2671, 0.951], ["La", 0.2404, 0.3071, 0.5858], ["O", 0.9065, 0.1317, 0.1173], ["O", 0.4712, 0.4807, 0.7333], ["Si", 0.1054, 0.8008, 0.5159], ["La", 0.0856, 0.4432, 0.9344], ["O", 0.0794, 0.4063, 0.151]]}, "run_times": ["r²SCAN and HSE06 on the channel's crystal in our DFT code (8 atoms): 26 s on 16 vCPUs (Intel Xeon).", "melt, quench and vibrations of the glass with PET-MAD, 6 runs (98 atoms): 1,743 to 2,119 s each on 4 vCPUs (AMD EPYC).", "r²SCAN relaxation of the glass in our DFT code, 6 runs (98 atoms): 202 to 848 s each on 16 vCPUs (AMD EPYC, Intel Xeon).", "levels of the glass in our DFT code, once with HSE06 and twice with dielectric-dependent PBE0, 6 runs (98 atoms): 207 to 514 s each on 16 vCPUs (AMD EPYC).", "melt and quench of the insulator on the channel with PET-MAD, 10 runs (210 atoms): 507 to 1,157 s each on 16 vCPUs (AMD EPYC, Intel Xeon).", "r²SCAN relaxation of the stack in our DFT code, 10 runs (210 atoms): 143 to 371 s each on 16 vCPUs (AMD EPYC, Intel Xeon)."]}